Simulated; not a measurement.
{"formula": "AgBiS2", "space_group": "R-3m", "property": "point defect", "of": {"defect": "S vacancy"}, "method": {"name": "r²SCAN supercell at one k-point, searched from several starting structures in PBEsol, corrected for its size, and set against HSE06's band edges", "program": "VASP 6.6.1, with our DFT code for the band edges and the permittivity, and pydefect 0.10.1 for the correction", "known_error": "Seven anion vacancies' levels were 0.6 eV from measured ones on average; formation energies were 0.5 eV off for Schottky and Frenkel pairs, nearly all in halides, and a like calculation of neutral oxygen vacancies was 0.8 eV off."}, "notes": ["Charges from +2 to 0 were calculated, in a supercell of 48 atoms whose images lie 10.5 Å apart. There, at one mean-value k-point, away from Γ, VASP relaxed seven defect structures with PBEsol, and then, with r²SCAN, the best at each charge that the defect held. A relaxation stops, often at its first step in the second functional, once it is predicted to gain under 4 meV more in the first or 8 meV in the second, and that gain is counted. One that runs out of steps may have up to 50 meV left. The size correction (after Kumagai and Oba) uses a static permittivity of 34 to 116 by axis.", "The remaining notes are on the crystal's structure and ground state.", "A measured crystal that otherwise matches it is reported with a distortion to a lower symmetry, which the calculated one lacks.", "A real form can lie above another if it is made at high pressure or temperature. DFT can also misrank two forms, as r²SCAN puts rutile above anatase, and hcp Co above bcc.", "r²SCAN puts Cu's and Ag's filled d levels too high, so such a compound's gap is typically 0.6 to 1.1 eV too narrow, and can close.", "With spin–orbit coupling a gap in r²SCAN is usually too narrow, so it needn't be nearer the real one than the gap without."], "caution": "Some of these results are doubtful; see the notes after them.", "values": {"host_band_gap_eV": 1.11, "stable_charges": [2, 0], "further_charges_may_be_stable": true, "transition_levels": [{"charges": "+2/0", "above_valence_band_eV": 0.55, "below_conduction_band_eV": 0.56}], "formation_energy_with_fermi_level_at_valence_band_top_eV": {"+2": 0.15, "+1": 0.91, "0": 1.25}, "formation_energy_with_fermi_level_in_mid_gap_eV": 1.25, "growth_for_these_energies": {"favours_the_defect": "most", "chemical_potentials_from_elements_at_0_K_eV": {"S": -0.38}, "in_equilibrium_with": ["the phases into which the crystal would decompose, in its place", "elemental Ag", "solid Ag₂S from the Materials Project"]}, "opposite_growth": {"chemical_potentials_from_elements_at_0_K_eV": {"S": -0.04}, "in_equilibrium_with": ["the phases into which the crystal would decompose, in its place", "solid Ag₂S from the Materials Project", "solid AgS₂ (structure by analogy)"], "adds_to_formation_energy_eV": 0.34}, "capture_of_a_carrier": {"charge_before": 1, "captures": "hole", "zero_phonon_line_eV": 0.76, "relaxation_energy_eV": 0.3, "mean_phonon_energy_meV": 20, "huang_rhys_factor": 15.3, "classical_barrier_to_nonradiative_capture_eV": 0.18, "emission_peak_if_radiative_eV": 0.46, "emission_width_at_300_K_eV": 0.3}}, "structure": {"cell": {"a": 4.027, "c": 19.014}, "sites": [["Ag", "3a", 0, 0, 0], ["Bi", "3b", 0, 0, 0.5], ["S", "6c", 0, 0, 0.2524]], "relaxed_in": "r²SCAN", "starting_structure": "a measured one from the Crystallography Open Database"}, "ground_state": {"method": "r²SCAN", "program": "our DFT code", "energy_above_hull_meV_per_atom": 10, "magnetic_order": "none"}, "notes_on_the_results": {"notes": ["Aligned by the mean electrostatic potential, HSE06's valence-band top lies 0.33 eV below r²SCAN's, and its conduction-band bottom level with r²SCAN's, whose gap is 0.77 eV with the supercell's settings. These values leave out spin–orbit coupling, which narrows the ground state's gap by 0.42 eV. Unless it is said below, a deep level stays put while those edges move, so its depth changes by that edge's shift.", "The level (+2/0) takes more than one electron at once (negative U), and there the charge +1 lies 0.21 eV higher.", "At a charge of +2, its 3 nearest Ag (at first 2.79 Å away) move by under 0.05 Å on average, and its 3 nearest Bi (at first 2.84 Å away) move about 0.05 Å inwards. At a charge of 0, its 3 nearest Ag (at first 2.79 Å away) move about 0.85 Å inwards, and its 3 nearest Bi (at first 2.84 Å away) move about 0.05 Å inwards.", "These energies put the crystal 8 meV per atom above its competing phases of other formulas, which is within the functional's error, so it is taken as level with them, which narrows the chemical potentials' range or fixes them.", "At a charge of +1 the defect can capture a hole from the valence-band top, which frees 0.76 eV. The atoms then move, by 3.7 amu^½ Å in mass-weighted distance, and give 0.30 eV to phonons, so the emission peaks at 0.46 eV. Of that relaxation, 0.08 eV is the correction for the cell's size, mostly for the ions' polarisation beyond it. The motion and its forces are only those within the cell. By the forces that set off that motion, the phonons' mean energy is 20 meV, and so the Huang–Rhys factor is 15. That makes the band 0.18 eV wide at half its height in the cold, and 0.30 eV at 300 K. The two states' parabolas cross 0.18 eV up, which is the classical barrier to capture without light. Any error in HSE06's gap passes into these energies. This capture is at the level (+2/+1), 0.76 eV above the valence-band top and 0.35 eV below the conduction-band bottom. That isn't among the levels above, since the state at a charge of +1 misses being stable by 0.21 eV where it comes nearest. In that state, with one unpaired electron and 49% of the atoms' spin on three Bi and two S, its 3 nearest Ag (at first 2.79 Å away) move about 0.05 Å outwards, and its 3 nearest Bi (at first 2.84 Å away) move about 0.15 Å inwards. Stiff modes rule the phonons' mean energy, so the Huang–Rhys factor is a lower bound. In our tests in GaN, this method's emission peaks were 0.15 to 0.9 eV too low.", "No run was made at a negative charge, since the search stops where PBEsol shows no level of the defect's own for more electrons, so such a state isn't ruled out.", "With the Fermi level at the conduction-band bottom, Bi on S's site and a distant vacancy of Bi together cost 0.7 eV less, so there this vacancy may turn into such a pair.", "The remaining notes are on the crystal's structure and ground state.", "The crystal's relaxation began in space group P-3m1 with 12 atoms in the primitive cell, and ended within 0.03 Å of the higher symmetry of space group R-3m.", "The crystal lies 10 meV per atom above another structure of this formula, one from our own calculations in space group P3_121."]}, "run_times": {"this_property": ["Our DFT code, r²SCAN single point (4 atoms, 108 k-points): 5 s on 4 vCPUs (AMD EPYC).", "Our DFT code, HSE06 single point with band energies (4 atoms, 196 k-points, bands at 6 k-points): 70 s on 16 vCPUs (AMD EPYC).", "Our DFT code, HSE06 single point (4 atoms, 196 k-points): 15 s on 16 vCPUs (AMD EPYC).", "Our DFT code, r²SCAN single point with band energies (4 atoms, 196 k-points, bands at 4 k-points): 6 s on 4 vCPUs (AMD EPYC).", "Our DFT code, r²SCAN DFPT Γ-point phonons, permittivity and Born charges with their ground state (4 atoms, 196 k-points, 784-point k-mesh for the density and further k-points of its own for the field's response): 71 s on 4 vCPUs (AMD EPYC).", "Our DFT code, r²SCAN DFPT Γ-point phonons with their ground state (4 atoms, 864 k-points): 16 s on 16 vCPUs (AMD EPYC).", "pydefect, finite-size charge corrections, 8 runs: 2 s each on 4 vCPUs (Intel Xeon), summing to 16 s.", "Its runs, timed or not, include those on the perfect crystal, and any on an element, but not those behind its hull of competing phases."]}}